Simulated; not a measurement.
{"formula": "Ca10Bi4O3", "space_group": "I4/mmm", "property": "band gap", "method": {"name": "HSE06, without phonons or spin–orbit coupling, but for the values that name the coupling", "program": "dft", "known_error": "In our tests HSE06 closed several narrow gaps, of up to 0.3 eV, and an optical one of 0.75 eV. A zero can also be false where the real crystal has a lower symmetry."}, "notes": ["The calculation keeps the crystal's symmetry, so it could miss a gap that needs orbitals or charges to order, or atoms to pair."], "structure": {"cell": {"a": 4.752, "c": 36.283}, "sites": [["Ca", "4c", 0, 0.5, 0], ["Ca", "4e", 0, 0, 0.0677], ["Ca", "4e", 0, 0, 0.2126], ["Ca", "8g", 0, 0.5, 0.1358], ["Bi", "4e", 0, 0, 0.3012], ["Bi", "4e", 0, 0, 0.4329], ["O", "2a", 0, 0, 0], ["O", "4e", 0, 0, 0.1318]], "relaxed_in": "r²SCAN+rVV10", "starting_structure": "a calculated one from the Alexandria database"}, "values": {"band_gap_eV": 0.0, "band_gap_with_spin_orbit_eV": 0.0}, "ground_state": {"method": "r²SCAN+rVV10", "program": "dft", "energy_above_hull_meV_per_atom": 82, "band_gap_eV": 0.0, "band_gap_with_spin_orbit_eV": 0.0, "magnetic_order": "none"}, "notes_on_the_results": {"notes": ["When HSE06 is made self-consistent with spin–orbit coupling, there is still no gap."]}, "run_times": {"this_property": ["HSE06 single point with band energies (17 atoms, 49 k-points, bands at 9 k-points): 4.3 min on 16 vCPUs (AMD EPYC).", "r²SCAN+SOC single point with band energies (17 atoms, 81 k-points, with a search for the band edges over many further k-points): 50 s on 16 vCPUs (AMD EPYC).", "HSE06+SOC single point with band energies (17 atoms, 49 k-points, bands at 3 k-points): 28 min on 16 vCPUs (AMD EPYC).", "r²SCAN single point (17 atoms, 25 k-points): 12 s on 4 vCPUs (AMD EPYC).", "r²SCAN single point (17 atoms, 256 k-points): 9 s on 16 vCPUs (AMD EPYC).", "r²SCAN single point with band energies (17 atoms, 128 k-points, bands at 76 k-points): 19 s on 16 vCPUs (AMD EPYC).", "Together these used 8.9 vCPU-hours."]}}